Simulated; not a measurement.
{"formula": "Ca2Fe3O8", "space_group": "P-1", "property": "pair of antisites", "of": {"defect": "Ca and Fe on each other's sites", "charge": 0}, "method": {"name": "r²SCAN+U (U = 2.5 eV on Fe) supercell, relaxed in a fixed cell", "program": "dft", "known_error": "It wasn't checked against measurement; in our tests larger cells changed it by up to 0.52 eV, and may change it by more where the two atoms aren't neighbours or leave their sites."}, "notes": ["Two nearby atoms of unlike elements, from among Ca and Fe, were exchanged in an antiferromagnetic supercell of 104 atoms that repeats every 10.0 Å, and all atoms were relaxed in the fixed cell.", "Only the neutral defect was calculated, though in a crystal with a gap a charged one may cost less.", "An element's sites are numbered in the order in which the structure lists them.", "The remaining notes are on the crystal's structure and ground state.", "In our tests on oxides, the gap in r²SCAN with a U missed measured ones by 0.5 eV on average, and was about as often too wide as too narrow.", "r²SCAN+U can choose the wrong magnetic order, or give one to a crystal that really has none."], "caution": "Some of these results are doubtful; see the notes after them.", "values": {"energy_to_exchange_two_nearby_atoms_eV": 2.41}, "structure": {"cell": {"a": 4.946, "b": 6.237, "c": 6.28, "alpha": 118.71, "beta": 107.32, "gamma": 93.69}, "sites": [["Ca", "2i", 0.1603, 0.7292, 0.4462], ["Fe", "1a", 0, 0, 0], ["Fe", "2i", 0.4898, 0.288, 0.0242], ["O", "2i", 0.0971, 0.1014, 0.7905], ["O", "2i", 0.1312, 0.6707, 0.7983], ["O", "2i", 0.3872, 0.1674, 0.2171], ["O", "2i", 0.4591, 0.6433, 0.211]], "relaxed_in": "r²SCAN+U (U = 2.5 eV on Fe)", "starting_structure": "a calculated one from the Materials Project"}, "ground_state": {"method": "r²SCAN+U", "program": "dft", "energy_above_hull_meV_per_atom": 40, "magnetic_order": "antiferromagnetic"}, "notes_on_the_results": {"notes": ["The cheapest pair is Ca–Fe2 (3.81 Å), whose exchange takes 2.41 eV.", "The mean distance to the atoms that were nearest to each site goes from 2.36 to 2.14 Å with Fe on Ca's site (6 O, which end at 1.84 to 2.39 Å) and from 1.87 to 2.25 Å with Ca on Fe2's site (5 O). Those atoms are each site's nearest before the swap, and needn't be so afterwards. The distances that shorten by 0.4 Å or more, to under 3.6 Å, are 1 Fe–O from 2.30 to 1.84 Å, 2 Fe–O from 2.71 to 2.28 Å, 1 O–O from 3.38 to 2.78 Å and 1 O–O from 4.39 to 3.59 Å. One O atom moves by 0.6 Å.", "The exchanged atoms' moments: Fe +3.8 μB, against +3.2 on its own site. Each is counted in a sphere whose size follows the atom's shortest bond, so part of a change can come from that. It has a net moment of 2.00 μB. The crystal's gap in r²SCAN+U is 1.00 eV, and the swap leaves no level deep in it, and no free electrons or holes.", "With a U, electrons can settle in several states. Those beside the swap weren't fully searched, and no start moved an electron between atoms, so a lower state may have been missed.", "A learned potential (PET-OMat) gave DFT its first guesses, and found no other low minimum by pushing the atoms around this pair, leaving aside any in which it goes back. Also relaxed: Ca–Fe2 (3.49 Å), 0.03 eV higher; Ca–Fe2 (3.40 Å), 0.13 eV higher; Ca–Fe2 (3.62 Å), 0.24 eV higher; Ca–Fe1 (3.43 Å), 0.33 eV higher; Ca–Fe2 (3.66 Å), 0.40 eV higher; Ca–Fe1 (3.84 Å), 0.56 eV higher; Ca–Fe2 (3.32 Å), 0.57 eV higher; Ca–Fe1 (3.89 Å), 0.76 eV higher."]}, "run_times": {"this_property": ["The learned potential PET-OMat, relaxations of a supercell with an antisite pair (104 atoms, 9 defect positions): 2.9 min on 16 vCPUs (AMD EPYC).", "r²SCAN+U relaxation in a fixed cell, 10 runs (104 atoms, 8 k-points, spin-polarised): from 2.5 min (6 steps) to 6.4 min (9 steps) on 16 vCPUs (AMD EPYC), summing to 41 min.", "r²SCAN+U single point, 14 runs (spin-polarised): from 11 s (26 atoms, 32 k-points) to 2.7 min (104 atoms, 18 k-points) on 16 vCPUs (AMD EPYC), summing to 22 min.", "Together these used 18 vCPU-hours.", "Its runs, timed or not, include those on the perfect crystal."]}}